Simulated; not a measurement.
{"material": "amorphous SiO₂/largely crystalline HfO₂ with an oxide layer of 50% Dy and 50% Sn", "family": "dipole layers between amorphous silica and largely crystalline hafnia", "design": {"dopant": "Sn", "codopant": "Dy", "share": 50}, "added_cations_1e14_per_cm2": {"Dy": 3.63, "Sn": 3.63}, "method": "Learned potentials made this structure. NEP89 quenched the two films, and PET-MAD relaxed them, and then, with every mass set to 25 u, melted the middle of the stack at 5000 K, held it at 3200 K for 4.5 ps, cooled it to 1400 K in 9 ps and then to 100 K, and relaxed it. r²SCAN in our DFT code at 500 eV (PAW, Γ point, dipole correction) then relaxed it for up to 12 steps, towards 0.12 eV/Å. Atoms tagged 0 stayed where the potentials put them, and those tagged 2 moved as one body. The undoped stacks' and crystalline oxides' values were calculated beforehand in our DFT code, with the same PAW files. A threshold shift is the vacuum step of a blank, which is the same stack with a layer of HfO₂, less this stack's. The learned potential is poor for open 4f shells, so it melted Y in place of Dy, and only the DFT relaxation tells the two apart. There Dy is trivalent, with its 4f electrons held in the core, so their levels are left out of the gap.", "check_against_measurements": "This method missed its check: for six elements, differences between mean shifts were 0.32 V off, where 0.25 was allowed and predicting no change gives 0.44. That supports a large change's direction, and not its size. The other quantities are unchecked. Measured with Dy alone, in other stacks: about −0.25 V from a 1 nm cap, of which an unknown share reached the interface (Van Elshocht et al., Journal of Vacuum Science and Technology B 27, 209, 2009). No measured shift was compared for Sn.", "limits": "There is no silicon channel, gate metal or fixed charge, and the layer was put at the interface by hand. The potentials have no explicit long-range electrostatics. PET-MAD's energies favour large dipoles more than r²SCAN's do, so it probably exaggerates differences between layers. The slab's free faces can set its gap. The melt's height is fixed by an assumed volume for each oxide, which the added thickness mostly repeats.", "note": "This is one small glass. Its step scatters from glass to glass by 0.6 to 1.2 V, depending on the layer, so only the mean of many is a prediction. A state's shares are as our DFT code divides it among the atoms, and another division would give other shares.", "caution": "Some of these results are doubtful; see the notes after them.", "zero_of_the_shifts": "The blank only adds HfO₂ to HfO₂, which should shift nothing, yet its vacuum step lies 0.26 ± 0.05 V from that of the stack with no layer, for an unknown cause. So the zero of these shifts is unsure by about that much, and those from the blank were mostly more negative than the measured ones. This layer's mean shift is negative from the blank and positive from the stack with no layer, so the calculation doesn't show which way it moves a threshold.", "threshold_shift_of_all_cells_V": {"mean": -0.231, "standard_error": 0.069, "cells": 121, "mean_from_the_stack_with_no_layer": 0.03}, "r2SCAN": {"vacuum_step_hafnia_less_silica_eV": -0.966, "slab_gap_eV": 2.841, "highest_filled_state_shares": {"O": 0.94, "Si": 0.0, "Hf": 0.05, "Sn": 0.0, "Dy": 0.0}, "lowest_empty_state_shares": {"O": 0.59, "Si": 0.03, "Hf": 0.0, "Sn": 0.33, "Dy": 0.05}, "threshold_shift_V": -0.448, "largest_force_left_eV_per_angstrom": 0.068, "dopants": {"Dy": {"effective_coordination_number": 5.2, "oxygen_bond_angstrom": 2.259, "share_of_its_oxygens_on_Si": 0.32, "share_of_its_oxygens_on_Hf": 0.63}, "Sn": {"effective_coordination_number": 4.36, "oxygen_bond_angstrom": 1.981, "share_of_its_oxygens_on_Si": 0.47, "share_of_its_oxygens_on_Hf": 0.35}}, "Si_O_Si_bridges": 42, "oxygens_on_one_Si": 12, "O_O_bonds": 0}, "structure_from_the_learned_potentials": {"cell_angstrom": [10.5, 10.5, 29.0], "elements": "O O O O O Si Si O Si Si Si O Si Si O O O Si O Si Si O O Si Si Si O O O O O Si O O O O O O O O Si O O O Si O O O O O O O O Si O O O Si Si O Si Si Si O Si O Si O O O O O Hf O O O Hf O Hf O O O O O O O Hf O O O Hf Hf O O O O Hf O O O O O O Hf Hf O Hf O Hf O O Hf O O Hf Hf O O Hf O Hf O Hf O Hf O Hf O O Hf O Hf O O Hf O O O O O O O Hf Hf Sn O Sn Dy O O Dy O O O Sn O Sn O O Dy O O O Dy O O", "tags": "1010110000001111001011010011000100110011101000010101110010110100101101102112222212121122122122212121111111122221112221122112111222121212212112111111111111111111111111", "positions_angstrom": [[9.284, 4.748, 10.105], [6.463, 9.793, 5.088], [0.183, 5.823, 12.094], [7.145, 3.904, 5.469], [6.818, 8.032, 11.852], [9.336, 0.86, 8.85], [5.062, 9.721, 5.926], [4.737, 3.018, 6.012], [2.286, 0.317, 6.006], [1.471, 7.931, 7.275], [6.609, 5.971, 8.361], [3.157, 4.156, 7.742], [1.139, 6.536, 13.198], [9.256, 5.819, 11.323], [1.324, 8.26, 8.906], [2.694, 3.961, 12.627], [5.326, 6.929, 7.987], [5.747, 4.28, 6.204], [9.202, 9.652, 12.499], [3.699, 2.698, 7.202], [1.167, 9.62, 9.818], [4.718, 5.137, 11.812], [3.79, 0.089, 5.37], [3.063, 5.255, 11.66], [8.681, 3.822, 6.037], [6.807, 9.943, 8.356], [10.161, 10.193, 9.594], [2.41, 0.108, 9.354], [4.597, 8.189, 5.817], [6.177, 4.528, 7.755], [0.676, 4.201, 8.381], [3.393, 1.404, 9.561], [8.748, 3.639, 7.657], [8.982, 10.395, 5.149], [8.121, 5.481, 12.397], [6.763, 6.235, 9.942], [1.889, 9.407, 6.718], [8.011, 6.479, 7.641], [9.717, 2.25, 9.587], [7.697, 0.718, 8.858], [2.157, 4.09, 9.023], [4.516, 2.015, 8.421], [8.405, 6.262, 15.776], [9.978, 0.842, 7.365], [9.97, 1.032, 5.75], [5.452, 10.163, 7.465], [8.366, 7.775, 5.326], [2.375, 2.66, 9.772], [2.732, 6.909, 7.023], [1.194, 9.464, 11.466], [0.962, 0.732, 5.142], [4.732, 1.667, 13.36], [4.223, 1.074, 10.892], [0.26, 9.501, 12.818], [9.45, 2.54, 5.39], [2.49, 1.681, 6.879], [8.509, 9.06, 16.124], [7.912, 9.303, 5.667], [5.002, 0.553, 12.204], [6.77, 8.861, 9.528], [9.066, 6.73, 6.381], [7.414, 7.684, 10.412], [4.341, 6.862, 6.677], [4.889, 5.607, 5.772], [1.232, 0.293, 15.557], [9.337, 5.275, 5.699], [9.716, 3.733, 8.95], [0.624, 1.622, 16.24], [0.046, 7.358, 6.711], [2.535, 5.206, 10.136], [2.565, 6.605, 12.394], [7.828, 9.237, 7.301], [9.599, 9.39, 22.372], [1.129, 3.796, 18.622], [1.635, 5.967, 19.951], [0.212, 0.64, 22.092], [6.931, 7.64, 23.463], [5.779, 2.39, 23.902], [4.34, 2.388, 22.382], [2.971, 9.382, 23.844], [9.351, 9.428, 20.229], [0.527, 5.891, 23.908], [3.83, 0.242, 18.15], [5.78, 5.894, 23.902], [6.637, 0.499, 17.966], [9.303, 2.416, 19.977], [6.931, 4.141, 23.468], [2.97, 5.885, 23.856], [4.094, 9.326, 20.268], [0.213, 4.139, 22.095], [9.596, 2.391, 22.375], [2.882, 7.574, 19.83], [2.934, 0.639, 21.897], [5.46, 4.138, 22.086], [2.971, 2.381, 23.861], [6.674, 7.704, 18.192], [9.598, 5.891, 22.371], [0.996, 0.952, 18.888], [0.528, 2.388, 23.912], [6.792, 9.436, 19.982], [6.878, 5.935, 19.98], [1.61, 9.082, 19.605], [2.844, 0.346, 15.41], [5.443, 5.902, 18.49], [0.088, 5.674, 18.688], [3.731, 4.786, 17.965], [0.026, 9.562, 18.523], [5.461, 7.637, 22.077], [4.342, 5.886, 22.381], [2.937, 7.626, 21.896], [8.218, 2.394, 23.84], [8.024, 7.692, 19.794], [6.747, 2.385, 20.104], [4.015, 7.59, 18.169], [1.679, 7.636, 23.481], [1.678, 4.135, 23.488], [8.187, 4.14, 21.883], [5.871, 4.351, 14.335], [6.966, 7.669, 16.146], [8.187, 0.644, 21.883], [6.928, 0.641, 23.465], [9.358, 5.898, 20.273], [2.774, 0.542, 19.712], [8.218, 9.391, 23.833], [2.847, 4.21, 19.66], [0.742, 9.501, 16.51], [7.785, 0.758, 19.777], [2.935, 4.128, 21.904], [0.528, 9.388, 23.909], [4.344, 9.387, 22.374], [6.522, 4.226, 18.126], [1.68, 0.636, 23.483], [6.565, 8.079, 14.235], [0.215, 7.641, 22.087], [7.808, 4.033, 19.752], [5.78, 9.39, 23.895], [8.219, 5.894, 23.835], [4.182, 5.848, 20.25], [8.189, 7.638, 21.88], [5.517, 9.266, 16.35], [9.575, 7.641, 18.318], [5.458, 0.64, 22.08], [10.226, 2.372, 17.927], [5.313, 9.48, 18.451], [7.85, 0.485, 16.362], [8.478, 2.385, 16.459], [4.55, 3.54, 13.183], [10.294, 7.507, 15.811], [1.179, 6.59, 17.258], [0.677, 0.026, 14.01], [3.059, 6.174, 16.262], [8.988, 7.3, 10.6], [9.137, 0.522, 18.096], [7.128, 0.498, 14.535], [4.151, 9.48, 14.929], [0.472, 8.017, 13.543], [7.343, 9.619, 13.114], [9.17, 4.308, 18.04], [4.54, 9.703, 12.988], [7.412, 4.298, 16.194], [1.215, 5.933, 14.681], [6.54, 0.371, 11.801], [5.644, 6.1, 16.387], [6.309, 6.239, 13.031], [3.561, 2.388, 20.139], [3.388, 7.731, 14.951]]}, "structure_after_r2SCAN": {"cell_angstrom": [10.5, 10.5, 29.0], "elements": "O O O O O Si Si O Si Si Si O Si Si O O O Si O Si Si O O Si Si Si O O O O O Si O O O O O O O O Si O O O Si O O O O O O O O Si O O O Si Si O Si Si Si O Si O Si O O O O O Hf O O O Hf O Hf O O O O O O O Hf O O O Hf Hf O O O O Hf O O O O O O Hf Hf O Hf O Hf O O Hf O O Hf Hf O O Hf O Hf O Hf O Hf O Hf O O Hf O Hf O O Hf O O O O O O O Hf Hf Sn O Sn Dy O O Dy O O O Sn O Sn O O Dy O O O Dy O O", "tags": "1010110000001111001011010011000100110011101000010101110010110100101101102112222212121122122122212121111111122221112221122112111222121212212112111111111111111111111111", "positions_angstrom": [[9.276, 4.749, 10.084], [6.463, 9.793, 5.088], [0.234, 5.834, 12.021], [7.145, 3.904, 5.469], [6.838, 8.007, 11.853], [9.332, 0.857, 8.849], [5.062, 9.721, 5.926], [4.737, 3.018, 6.012], [2.286, 0.317, 6.006], [1.471, 7.931, 7.275], [6.609, 5.971, 8.361], [3.157, 4.156, 7.742], [1.152, 6.531, 13.17], [9.291, 5.835, 11.286], [1.322, 8.258, 8.901], [2.721, 3.97, 12.606], [5.326, 6.929, 7.987], [5.747, 4.28, 6.204], [9.173, 9.639, 12.526], [3.699, 2.698, 7.202], [1.148, 9.614, 9.815], [4.748, 5.145, 11.806], [3.79, 0.089, 5.37], [3.093, 5.271, 11.647], [8.681, 3.822, 6.037], [6.807, 9.943, 8.356], [10.137, 10.173, 9.579], [2.378, 0.118, 9.35], [4.597, 8.189, 5.817], [6.177, 4.528, 7.755], [0.676, 4.201, 8.381], [3.38, 1.402, 9.562], [8.748, 3.639, 7.657], [8.982, 10.395, 5.149], [8.179, 5.509, 12.383], [6.767, 6.231, 9.937], [1.889, 9.407, 6.718], [8.011, 6.479, 7.641], [9.723, 2.244, 9.582], [7.693, 0.724, 8.847], [2.16, 4.098, 9.023], [4.516, 2.015, 8.421], [8.354, 6.224, 15.716], [9.978, 0.842, 7.365], [9.97, 1.032, 5.75], [5.452, 10.163, 7.465], [8.366, 7.775, 5.326], [2.378, 2.669, 9.769], [2.732, 6.909, 7.023], [1.16, 9.45, 11.456], [0.962, 0.732, 5.142], [4.676, 1.658, 13.362], [4.203, 1.06, 10.887], [0.237, 9.482, 12.814], [9.45, 2.54, 5.39], [2.49, 1.681, 6.879], [8.464, 9.017, 16.062], [7.912, 9.303, 5.667], [4.948, 0.528, 12.217], [6.777, 8.86, 9.526], [9.066, 6.73, 6.381], [7.422, 7.679, 10.406], [4.341, 6.862, 6.677], [4.889, 5.607, 5.772], [1.21, 0.252, 15.545], [9.337, 5.275, 5.699], [9.72, 3.726, 8.946], [0.603, 1.584, 16.219], [0.046, 7.358, 6.711], [2.558, 5.22, 10.124], [2.591, 6.616, 12.389], [7.828, 9.237, 7.301], [9.555, 9.328, 22.343], [1.088, 3.742, 18.587], [1.588, 5.913, 19.916], [0.168, 0.578, 22.064], [6.886, 7.577, 23.434], [5.735, 2.327, 23.873], [4.296, 2.326, 22.354], [2.927, 9.319, 23.816], [9.321, 9.363, 20.194], [0.483, 5.828, 23.879], [3.805, 0.198, 18.132], [5.736, 5.831, 23.873], [6.598, 0.42, 17.952], [9.266, 2.356, 19.94], [6.887, 4.078, 23.439], [2.926, 5.822, 23.827], [4.059, 9.258, 20.237], [0.168, 4.076, 22.067], [9.552, 2.328, 22.346], [2.843, 7.51, 19.808], [2.89, 0.576, 21.868], [5.415, 4.076, 22.057], [2.926, 2.318, 23.832], [6.642, 7.64, 18.165], [9.554, 5.828, 22.342], [0.952, 0.89, 18.868], [0.483, 2.325, 23.883], [6.755, 9.365, 19.971], [6.832, 5.879, 19.958], [1.586, 9.019, 19.553], [2.824, 0.315, 15.424], [5.403, 5.841, 18.46], [0.052, 5.623, 18.65], [3.691, 4.722, 17.936], [-0.004, 9.509, 18.499], [5.417, 7.574, 22.048], [4.298, 5.824, 22.353], [2.893, 7.564, 21.868], [8.174, 2.331, 23.811], [7.99, 7.629, 19.764], [6.723, 2.327, 20.061], [3.971, 7.525, 18.136], [1.635, 7.573, 23.452], [1.633, 4.073, 23.459], [8.143, 4.077, 21.854], [5.908, 4.299, 14.296], [6.922, 7.622, 16.128], [8.143, 0.582, 21.854], [6.884, 0.578, 23.437], [9.317, 5.842, 20.234], [2.735, 0.481, 19.685], [8.174, 9.328, 23.804], [2.8, 4.152, 19.622], [0.698, 9.458, 16.475], [7.752, 0.691, 19.758], [2.89, 4.065, 21.875], [0.484, 9.325, 23.88], [4.3, 9.324, 22.345], [6.49, 4.182, 18.091], [1.635, 0.574, 23.455], [6.479, 8.056, 14.219], [0.171, 7.578, 22.058], [7.776, 3.979, 19.724], [5.735, 9.328, 23.866], [8.175, 5.831, 23.806], [4.143, 5.788, 20.214], [8.145, 7.575, 21.851], [5.458, 9.197, 16.342], [9.532, 7.585, 18.264], [5.413, 0.578, 22.052], [10.194, 2.319, 17.902], [5.262, 9.41, 18.441], [7.807, 0.43, 16.358], [8.44, 2.322, 16.46], [4.565, 3.528, 13.157], [10.258, 7.46, 15.782], [1.133, 6.534, 17.215], [0.68, 0.006, 13.989], [3.017, 6.116, 16.242], [9.002, 7.306, 10.556], [9.099, 0.457, 18.069], [7.051, 0.453, 14.55], [4.104, 9.437, 14.921], [0.452, 7.993, 13.522], [7.309, 9.597, 13.127], [9.125, 4.264, 18.006], [4.442, 9.687, 12.978], [7.396, 4.25, 16.172], [1.191, 5.895, 14.639], [6.488, 0.336, 11.825], [5.599, 6.049, 16.339], [6.356, 6.202, 13.045], [3.496, 2.331, 20.103], [3.286, 7.716, 14.951]]}, "notes_on_the_results": {"known_limit": "Where our DFT code holds a lanthanide's 4f shell in the core, it uses pslibrary's PAW files with an added f projector. That projector was set by agreement with VASP, so a repeat in VASP isn't wholly independent. "}, "run_times": ["melt and quench of 2 cells with the learned potential PET-MAD, 64 runs (166 atoms): 2,540 to 7,335 s each on 4 vCPUs (AMD EPYC, Intel Xeon).", "r²SCAN relaxation in our DFT code, 127 runs (166 atoms): 110 to 2,167 s each on 16 vCPUs (AMD EPYC, Intel Xeon).", "HSE06 single point in our DFT code, 3 runs (166 atoms): 571 to 743 s each on 16 vCPUs (AMD EPYC)."]}